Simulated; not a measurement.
{"formula": "GaPO4", "space_group": "P3_121", "property": "point defect", "of": {"defect": "N on O's site", "site": ["O", "6c", 0.1343, 0.7259, 0.7951]}, "method": {"name": "r²SCAN supercell at one k-point, searched from several starting structures in PBEsol, relaxed in VASP, given its energies by single points in our DFT code, corrected for its size, and set against HSE06's band edges", "program": "VASP 6.6.1 for the supercells' structures, with our DFT code for their energies, our DFT code for the band edges and the permittivity, and pydefect 0.10.1 for the correction", "known_error": "Twenty-four acceptors' levels were 0.26 eV from measured ones on average, and mostly too deep; formation energies were 0.5 eV off for Schottky and Frenkel pairs, nearly all in halides, and a like calculation of neutral oxygen vacancies was 0.8 eV off. All those tests but the oxygen vacancies' had VASP's energies for the supercells, and not our DFT code's. The cells weren't relaxed again in our DFT code, which would usually change the energies only slightly. A capture's relaxation and emission peak are more sensitive to that."}, "notes": ["Charges from +1 to −1 were calculated, in a supercell of 72 atoms whose images lie 9.8 Å apart. There, at one mean-value k-point, away from Γ, VASP relaxed eleven defect structures with PBEsol, and then, with r²SCAN, the best at each charge that the defect held. A relaxation stops, often at its first step in the second functional, once it is predicted to gain under 4 meV more in the first or 8 meV in the second, and that gain is counted. One that runs out of steps may have up to 50 meV left. The size correction (after Kumagai and Oba) uses a static permittivity of 5.5 to 5.6 by axis. Of two sites it is on the one that is lowest at a charge of −1, by 0.30 eV in PBEsol. Its other charges were started only there, and on another site its levels may differ.", "Each charge's spin was chosen at a k-point that splits degenerate levels, and in PBEsol unless another came close there, so a higher one may be the true one. Only the nearest neighbours are listed, so longer bonds may be left out. HSE06 often makes so wide a gap too narrow, by a few tenths of an eV or, in the widest, by over 2 eV, so levels may lie further from one edge or both than is given, and one just inside the true gap may be missed. The edges' error also passes into the formation energies of charged states, and of those with a shallow or localised carrier.", "The remaining notes are on the crystal's structure and ground state.", "The gap in r²SCAN is typically 20 to 30% too narrow, by our tests."], "caution": "Some of these results are doubtful; see the notes after them.", "values": {"host_band_gap_eV": 6.68, "stable_charges": [1, 0, -1], "transition_levels": [{"charges": "+1/0", "above_valence_band_eV": 1.44, "below_conduction_band_eV": 5.24}, {"charges": "0/-1", "above_valence_band_eV": 3.32, "below_conduction_band_eV": 3.37}], "formation_energy_with_fermi_level_at_valence_band_top_eV": {"+1": null, "0": 2.71, "-1": 6.03}, "formation_energy_with_fermi_level_in_mid_gap_eV": 2.69, "growth_for_these_energies": {"favours_the_defect": "most", "chemical_potentials_from_elements_at_0_K_eV": {"N": -1.03, "O": -3.21}, "in_equilibrium_with": ["N₂ gas at 1000 K and 1 bar", "solid GaP from the Materials Project"]}, "unpaired_electrons": {"+1": null, "0": 1, "-1": 0}, "capture_of_a_carrier": {"charge_before": 0, "captures": "electron", "zero_phonon_line_eV": 3.37, "relaxation_energy_eV": 1.42, "mean_phonon_energy_meV": 88, "huang_rhys_factor": null, "classical_barrier_to_nonradiative_capture_eV": 0.67, "emission_peak_if_radiative_eV": 1.95, "emission_width_at_300_K_eV": 0.86}}, "structure": {"cell": {"a": 4.904, "c": 11.082}, "sites": [["Ga", "3a", 0.4561, 0, "1/3"], ["P", "3b", 0.4559, 0, "5/6"], ["O", "6c", 0.0886, 0.6808, 0.2746], ["O", "6c", 0.1343, 0.7259, 0.7951]], "relaxed_in": "r²SCAN", "starting_structure": "a measured one from the Crystallography Open Database"}, "ground_state": {"method": "r²SCAN", "program": "our DFT code", "energy_above_hull_meV_per_atom": 0, "magnetic_order": "none"}, "notes_on_the_results": {"notes": ["Aligned by the mean electrostatic potential, HSE06's valence-band top lies 0.86 eV below r²SCAN's, and its conduction-band bottom 0.43 eV above r²SCAN's, whose gap is 5.39 eV with the supercell's settings. Unless it is said below, a deep level stays put while those edges move, so its depth changes by that edge's shift.", "The formation energies and levels are from single points in our DFT code with r²SCAN, at the same k-point, on the structures that VASP relaxed: the perfect cell's and the defect's at charges of +1, 0 and −1. The elements' energies are our DFT code's too, as the chemical potentials are. The structures, the spins, the orbitals that decide which states count and the relaxation that follows a capture are VASP's. So are r²SCAN's own gap and band edges above, and the energy by which the perfect crystal traps a carrier, which therefore compares only roughly with the energies here.", "At a charge of −1, it has 1 P at 1.59 Å and 1 Ga at 1.86 Å, where O had 1 P at 1.53 Å and 1 Ga at 1.83 Å, and lies 0.5 Å off the site, and one Ga atom has moved 0.8 Å towards the defect's site. At a charge of 0, with one unpaired electron and 79% of the atoms' spin on one N, it has 1 P at 1.63 Å and 1 Ga at 1.88 Å, where O had 1 P at 1.53 Å and 1 Ga at 1.83 Å. At a charge of +1, with two unpaired electrons and 76% of the atoms' spin on one N, it has 1 P at 1.69 Å and 1 Ga at 1.99 Å, where O had 1 P at 1.53 Å and 1 Ga at 1.83 Å.", "At a charge of 0 the defect can capture an electron from the conduction-band bottom, which frees 3.37 eV. The atoms then move, by 9.0 amu^½ Å in mass-weighted distance, and give 1.42 eV to phonons, so the emission peaks at 1.95 eV. Of that relaxation, 0.51 eV is the correction for the cell's size, mostly for the ions' polarisation beyond it. The motion and its forces are only those within the cell. By the forces that set off that motion, the phonons' mean energy is 88 meV, and so the Huang–Rhys factor is 16. That makes the band 0.83 eV wide at half its height in the cold, and 0.86 eV at 300 K. The two states' parabolas cross 0.67 eV up, which is the classical barrier to capture without light. Any error in HSE06's gap passes into these energies. Stiff modes rule the phonons' mean energy, and far softer ones the atoms' motion, so that Huang–Rhys factor can't be trusted. The electron is taken from its band's edge, though by this method it first traps itself in this crystal, by 0.41 eV, which would lower the zero-phonon line by as much. In our tests in GaN, this method's emission peaks were 0.15 to 0.9 eV too low.", "N₂ and O₂ are taken as no richer than at 1000 K and 1 bar, and all else is at 0 K. With the Fermi level less than 0.66 eV below the conduction-band bottom its energy is below zero, so it would form until it had pushed the Fermi level back.", "With two or more holes, this defect may have a lower structure than the search found, since the atoms around it can then bond or move in more ways than were tried. So the values that this is likeliest to change aren't given, and the others are for the structures that were found."]}, "run_times": {"this_property": ["Our DFT code, r²SCAN single point, 5 runs: from 16 s (18 atoms, 50 k-points) to 62 s (72 atoms, 1 k-point, spin-polarised, charged cell) on 4 vCPUs (Intel Xeon), summing to 3.5 min.", "Our DFT code, HSE06 single point with band energies (18 atoms, 36 k-points, bands at 1 k-point): 44 s on 16 vCPUs (AMD EPYC).", "Our DFT code, r²SCAN single point with band energies (18 atoms, 108 k-points, bands at 4 k-points): 16 s on 4 vCPUs (AMD EPYC).", "Our DFT code, r²SCAN DFPT Γ-point phonons, permittivity and Born charges with their ground state (18 atoms, 50 k-points, further k-points of its own for the field's response): 2.3 min on 4 vCPUs (Intel Xeon Platinum 8259CL).", "pydefect, finite-size charge corrections, 12 runs: 2 to 3 s each on 4 vCPUs, summing to 27 s.", "Its runs, timed or not, include those on the perfect crystal, and any on an element, but not those behind its hull of competing phases."]}}